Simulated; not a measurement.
{"formula": "Y3PS6", "space_group": "Cmc2_1", "property": "band gap", "method": {"name": "HSE06, without phonons or spin–orbit coupling, but for the values that name the coupling", "program": "dft", "known_error": "In our tests on 150 semiconductors to which it gave 1 to 4 eV, HSE06 missed the measured gap by 0.3 eV on average, and was up to about 1 eV too narrow in ionic ones."}, "notes": ["HSE06's band edges were sought on its k-mesh, at points where the ground state's bands lie at or near their edges, and where its own levels pointed to a narrower gap. So a place that symmetry doesn't fix is usually taken from those bands, and is only rough.", "Coordinates of k are in the reciprocal axes of the conventional cell."], "values": {"band_gap_eV": 2.43, "gap_type": "indirect", "valence_top_at": "near k = (0.02, 0.01, 0.32)", "conduction_bottom_at": "Γ", "least_direct_gap_eV": 2.62, "least_direct_gap_at": "near k = (0.13, 0.01, 0.32)", "band_gap_with_spin_orbit_eV": 2.43}, "structure": {"cell": {"a": 10.491, "b": 12.96, "c": 7.002}, "sites": [["Y", "4a", 0, 0.1009, 0], ["Y", "8b", 0.1876, 0.3972, 0.0666], ["P", "4a", 0, 0.3196, 0.6537], ["S", "4a", 0, 0.2792, 0.2023], ["S", "4a", 0, 0.4684, 0.8038], ["S", "8b", 0.1589, 0.2426, 0.7804], ["S", "8b", 0.1636, 0.0222, 0.2827]], "relaxed_in": "r²SCAN", "starting_structure": "a calculated one from the Alexandria database"}, "ground_state": {"method": "r²SCAN", "program": "dft", "energy_above_hull_meV_per_atom": 108, "band_gap_eV": 1.88, "magnetic_order": "none"}, "notes_on_the_results": {"notes": ["At their nearest, the two edges' k-points lie 0.29 Å⁻¹ apart.", "Spin–orbit coupling doesn't change the gap in r²SCAN on this structure, and so is taken not to change HSE06's."]}, "run_times": {"this_property": ["HSE06 single point with band energies (20 atoms, 36 k-points, bands at 9 k-points): 29 s on 32 vCPUs (AMD EPYC).", "r²SCAN+SOC single point with band energies (20 atoms, 24 k-points, with a search for the band edges over many further k-points): 1.9 min on 16 vCPUs (AMD EPYC).", "Together these used 47 vCPU-minutes.", "Of these, the runs added for a study of the band edges with spin–orbit coupling (methods run: r²SCAN+SOC) used 31 vCPU-minutes.", "A calculation may also rest on runs that weren't added for it."]}}